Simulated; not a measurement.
{"fragment": "Ti(C2H5)F3", "formula": "TiC2H5F3", "face": "γ-TiAl(110)", "about": "Part of a network of reactions for the thermal atomic layer deposition of TiAl on itself. The slab was cut from the crystal at rev-vdW-DF2's lattice (a = 2.808, c = 4.064 Å), and is 8.4 Å thick, with its lowest 57% of atoms held and Al outermost. Its indices are those of the usual four-atom cell, whose a is √2 times that one. In rev-vdW-DF2 it had the lowest surface energy, by only 1 to 3%, of 8 endings of 5 low-index faces that aren't polar, each in its smallest cell, at chemical potentials midway between those of the film's equilibria with its two neighbouring solids. In rev-vdW-DF2's tests of this slab with Cl, CO and an adatom, a finer k-mesh than the energies' moved an energy of adsorption by up to 0.02 eV (1.3%), a wider cell (where the site was the same) by 0.02 eV (1.4%), and more held layers by 0.09 eV (6.0%), where the percentages are of those energies' mean size. The film is taken to be this form of the crystal, though it may grow in another, or be amorphous. The clean slab has no moment in rev-vdW-DF2, but r²SCAN+rVV10 has a magnetic state that is 5 meV an atom lower, which isn't used.", "method": "Plane-wave PAW DFT. rev-vdW-DF2 made the structures and vibrations, from starts that learned potentials proposed, and r²SCAN+rVV10, optB88-vdW and RPBE are single points on those structures. optB88-vdW is close kin to rev-vdW-DF2, so their agreement shows little, and RPBE has no dispersion, so it binds large fragments too weakly. A star marks what is adsorbed. Each fragment is alone in its cell on a clean face, where a film that grows is crowded and rough. Energies are electronic, with no zero-point energy unless they say so. The slab is Al48Ti36, with its lowest 48 atoms held, in a cell of 1.37 nm² by 25 Å, with a dipole correction. Its k-mesh is 2×2 shifted for structures and 3×3 for energies, which are extrapolated from a Gaussian smearing of 0.2 eV. Each energy had a search for lower electronic states. rev-vdW-DF2's also tested for a magnet, and the other methods have spin only where it found one. Free molecules and solids were relaxed in rev-vdW-DF2 too, in cells and meshes of their own, and each method has one cutoff for them and the slab. Atoms count as bonded within 1.22 times the sum of their covalent radii plus 0.1 Å, and hollows of different stacking aren't told apart. Wavenumbers are with the slab held still, so by the reduced mass the stretch of a bond to one of its atoms is too low, by up to about half where that atom is much the lighter.", "search": "The learned potential PET-MAD relaxed 112 starts, which were made by docking it at random sites. It then tried 96 changes to the lowest. Another learned potential relaxed 144 more starts. DFT relaxed 5 of the proposed structures.", "known_errors": ["Against 9 binding energies of H, O and small molecules on Ru, Rh and Ir, derived from measurements, the mean absolute error was 0.33 eV (29% of the mean size) in rev-vdW-DF2, 0.49 (43%) in r²SCAN+rVV10, 0.33 (29%) in optB88-vdW and 0.29 (25%) in RPBE. In rev-vdW-DF2, all of them were too strong. RPBE's error is mostly that of NH₃ and two alkanes, which it binds too weakly or not at all. In rev-vdW-DF2, 7 differences between them of over 0.2 eV (0.61 on average) were 25% off, and 100% had the right sign. So rev-vdW-DF2 missed our pass mark (0.2 eV and 25%, with differences under 50% off and 85% right in sign). Trends between faces are barely tested. No measured case had a halogen, a precursor or a large ligand, or was on Mo or a compound.", "In all 26 whole reactions that were checked against tabulated enthalpies (of metal halides, carbonyls and RuO₄), all four methods put the way from the gaseous precursor to the film too far uphill, by a mean 1.6 to 1.9 eV a molecule (47% to 57% of the mean size). Their spread doesn't show this error, and how it's shared among the steps is unknown.", "A random 75 early fragments were searched again, about three times as hard and from another seed. In rev-vdW-DF2 that found a state over 0.1 eV lower (3% of a mean formation energy) in 6 of them, by at most 0.8 eV. The larger ones among them had had about 50 to 65 starts on PET-MAD, where later ones have 112."], "first_starts_that_became_something_else_on_PET-MAD": {"Ti(C2H5)F2* + F*": 1, "TiF3* + C2H5*": 1}, "formation_energy_eV": {"reaction": "Ti(solid) + 2 CH4(g) + 3 HF(g) → Ti(C2H5)F3* + 3 H2(g)", "rev-vdW-DF2": -5.28, "r²SCAN+rVV10": -5.76, "optB88-vdW": -5.65, "RPBE": -3.9, "range": "1.86 eV, 36% of their mean size (0.48 eV without RPBE)", "signs": "agree"}, "in_rev-vdW-DF2": {"bonded": "Ti to 4 Al and 1 Ti; C to 1 Al; F to 1 Al (×3)", "bonds_to_the_slab_Å": {"Ti1–Ti(s)": [2.69], "Ti1–Al(s)": [2.74, 2.83, 2.84, 2.84], "C2–Al(s)": [2.29], "F9–Al(s)": [1.85], "F10–Al(s)": [1.85], "F11–Al(s)": [1.85]}, "own_bonds_Å": {"Ti1–C2": 2.25, "Ti1–C5": 2.6, "C2–C5": 1.54, "Ti1–F9": 2.02, "Ti1–F10": 2.05, "Ti1–F11": 2.02}, "bader_charge_e": -1.89, "bader_charges_e": {"Ti1": 1.27, "C2": -0.6, "C5": 0.0, "F9": -0.86, "F10": -0.86, "F11": -0.86}, "work_function_eV": {"clean": 4.29, "with_it": 4.13}, "d_band_centre_of_the_bonded_atoms_when_clean_eV": 1.13, "largest_move_of_a_slab_atom_Å": 0.16, "poses_and_their_eV_above_it_on_the_structures_mesh": [["Ti to 4 Al and 1 Ti; C to 1 Al; F to 1 Al (×3)", 0.0], ["Ti to 4 Al and 1 Ti; C to 1 Al; F to 1 Al (×3)", 0.02], ["Ti to 4 Al and 1 Ti; C to 1 Al; F to 1 Al (×3)", 0.05]], "structure_Å": "Ti1 0.00 0.00 1.43; C2 1.37 -1.53 2.33; H3 2.44 -1.82 2.33; H4 0.79 -2.47 2.30; C5 1.10 -0.78 3.65; H6 0.97 -1.49 4.48; H7 0.15 -0.19 3.66; H8 1.90 -0.07 3.89; F9 -1.50 -1.29 1.87; F10 -1.46 1.35 1.90; F11 1.42 1.36 1.86; Ti(s) -0.03 0.03 -1.26; Al(s) 2.03 1.48 0.12; Al(s) -2.06 1.48 0.15; Al(s) -2.10 -1.40 0.12; Al(s) 1.99 -1.37 0.13"}, "run_times": ["a search for a fragment's poses with the learned potential PET-MAD (95 atoms): 689 s on 16 vCPUs (AMD EPYC).", "relaxations with a learned potential, and not DFT (95 atoms): 30 s on one shared H100.", "rev-vdW-DF2 relaxation of a slab, 6 runs (84 to 95 atoms): 24 to 277 s each on 16 vCPUs (AMD EPYC, Intel Xeon).", "rev-vdW-DF2 single point on a slab, with a search for lower electronic states, 3 runs (84 to 95 atoms): 22 to 1,225 s each on 16 vCPUs (AMD EPYC, Intel Xeon).", "r²SCAN+rVV10 single point on a slab, with a search for lower electronic states, 2 runs (84 to 95 atoms): 85 to 430 s each on 16 vCPUs (AMD EPYC, Intel Xeon).", "optB88-vdW single point on a slab, with a search for lower electronic states, 2 runs (84 to 95 atoms): 35 to 55 s each on 16 vCPUs (AMD EPYC).", "RPBE single point on a slab, with a search for lower electronic states, 2 runs (84 to 95 atoms): 26 to 49 s each on 16 vCPUs (AMD EPYC).", "rev-vdW-DF2 force constants of an adsorbate by finite differences in the DFT code, 2 runs (95 atoms): 404 to 1,156 s each on 16 vCPUs (AMD EPYC, Intel Xeon)."]}